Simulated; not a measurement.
{"formula": "Sc6Ir2In", "space_group": "Immm", "property": "plasma frequency and Fermi velocity", "method": {"name": "r²SCAN", "program": "The DFT code and BoltzTraP2 26.3.1", "known_error": "In our tests on 28 metals, its plasma frequencies missed the measured ones by 13% in the median and were mostly too high, most of all in the magnets Fe and FeSn, at 1.7 and 2.6 times the measured."}, "notes": ["BoltzTraP2 interpolated the bands from 4913 irreducible k-points. The sums over the Fermi surface are at 300 K, without spin–orbit coupling. The plasma frequency is Drude's, unscreened. All electrons are taken to have one mean free path λ, which isn't calculated. Correlations that make electrons heavier are left out."], "structure": {"cell": {"a": 8.849, "b": 8.92, "c": 9.788}, "sites": [["Sc", "8l", 0, 0.2902, 0.2388], ["Sc", "8m", 0.1976, 0, 0.1695], ["Sc", "8n", 0.288, 0.3139, 0], ["Ir", "4g", 0, 0.1645, 0], ["Ir", "4i", 0, 0, 0.3647], ["In", "2b", 0, 0.5, 0.5], ["In", "2d", 0.5, 0, 0.5]], "relaxed_in": "r²SCAN", "starting_structure": "a calculated one from the Alexandria database"}, "values": {"plasma_frequency_eV": 1.58, "rms_fermi_velocity_1e5_m_per_s": 1.42, "resistivity_times_mean_free_path_1e-16_ohm_m2": 32.7, "lowest_plasma_frequency_eV": 1.16, "highest_plasma_frequency_eV": 1.81, "resistivity_times_mean_free_path_along_best_axis_1e-16_ohm_m2": 26.0, "resistivity_times_mean_free_path_along_worst_axis_1e-16_ohm_m2": 52.4}, "ground_state": {"method": "r²SCAN", "program": "dft", "energy_above_hull_meV_per_atom": 42, "magnetic_order": "none"}, "notes_on_the_results": {"notes": ["The plasma frequency is 1.81 eV along b, 1.69 along a and 1.16 along c, with a root mean square of 1.58. On their own k-mesh, these sums have 1.00 states per eV and atom at the Fermi level.", "The resistivity times λ is 26.0 × 10⁻¹⁶ Ω m² along a, 29.3 along b and 52.4 along c, with a harmonic mean of 32.7."]}, "run_times": {"this_property": ["r²SCAN single point with band energies, 16 runs (18 atoms, 5×5×5 k-mesh): from 22 s (bands at 38 k-points) to 3.4 min (bands at 983 k-points) on 16 vCPUs, summing to 20 min.", "BoltzTraP2, band interpolation and Boltzmann transport, 5 runs (18 atoms, 10 bands): from 3 s (102 irreducible k-points) to 22 s (1,728 irreducible k-points) on 4 vCPUs (AMD EPYC), summing to 37 s.", "BoltzTraP2, band interpolation and Boltzmann transport (18 atoms, 10 bands, 4,913 irreducible k-points): 79 s on 32 vCPUs (AMD EPYC).", "Together these used 6.0 vCPU-hours."]}}